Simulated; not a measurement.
{"formula": "C14H8Ag2N8", "space_group": "P-1", "property": "Seebeck coefficient against doping and temperature", "of": {"carriers": "electrons"}, "method": {"name": "Boltzmann equation at a constant relaxation time, on HSE06's bands with spin–orbit coupling, as our own script fitted them to its levels and r²SCAN's", "program": "The DFT code and BoltzTraP2 26.3.1", "known_error": "In our only tests with gaps over 1 eV in r²SCAN, on three oxides and TiCoSb, whose gaps reach 2.2 eV, it fell short of all 14 measured coefficients, typically by a third."}, "notes": ["BoltzTraP2 interpolated the bands from 251 k-points that symmetry leaves distinct, and misses further points near the edges by about 1 meV.", "Each mass is that of one parabolic band with as many electrons and the same conductivity or Seebeck coefficient.", "The values without an axis are for grains of all orientations side by side. In so low a symmetry the axes are the conductivity's principal ones, which are found anew at each doping and temperature.", "While one sign of carrier conducts, the coefficient depends on how the relaxation time changes with energy, and not on its length. The second set of values has scattering in proportion to the density of states, which in doped crystals missed measurements by more, nearly always falling short, and sometimes had the wrong sign.", "The highest power factor is sought among the dopings of 10¹⁷ to 10²¹ per cm³ that give the coefficient the carriers' own sign, and leave the Fermi level within 0.5 eV of the gap.", "Doping only moves the Fermi level in the static crystal's bands, which is crude at 10²¹ per cm³. Phonon drag and polarons are left out, and whether the crystal can be so doped or so heated isn't calculated.", "The remaining notes are on the crystal's structure and ground state.", "The gap in r²SCAN+rVV10 is typically 20 to 30% too narrow, by our tests."], "values": {"net_doping_per_cm3": [1e+18, 1e+19, 1e+20, 1e+21], "seebeck_coefficient_microvolt_per_K": {"300 K": [-551, -354, -170, -48], "600 K": [-643, -445, -252, -81], "900 K": [-686, -488, -291, -100]}, "seebeck_coefficient_with_scattering_by_density_of_states_microvolt_per_K": {"300 K": [-490, -294, -116, -12], "600 K": [-580, -382, -190, -35], "900 K": [-631, -433, -237, -60]}, "seebeck_coefficient_by_axis_microvolt_per_K": {"best conducting": {"300 K": [-553, -356, -173, -54], "600 K": [-648, -450, -257, -88], "900 K": [-692, -494, -297, -106]}, "second": {"300 K": [-552, -356, -172, -46], "600 K": [-644, -446, -252, -78], "900 K": [-686, -487, -290, -98]}, "third": {"300 K": [-541, -344, -158, -15], "600 K": [-618, -420, -224, -42], "900 K": [-655, -457, -259, -62]}}, "conductivity_over_relaxation_time_1e18_per_ohm_m_s": {"300 K": [0.019, 0.19, 1.8, 13], "600 K": [0.016, 0.16, 1.5, 11], "900 K": [0.012, 0.12, 1.2, 9.0]}, "conductivity_over_relaxation_time_by_axis_1e18_per_ohm_m_s": {"best conducting": {"300 K": [0.036, 0.36, 3.4, 25], "600 K": [0.03, 0.3, 2.9, 22], "900 K": [0.024, 0.24, 2.4, 19]}, "second": {"300 K": [0.013, 0.13, 1.2, 8.5], "600 K": [0.01, 0.1, 0.99, 7.2], "900 K": [0.0081, 0.081, 0.79, 5.9]}, "third": {"300 K": [0.0095, 0.094, 0.87, 3.9], "600 K": [0.0067, 0.066, 0.62, 3.3], "900 K": [0.0046, 0.046, 0.43, 2.6]}}, "fermi_level_above_the_conduction_band_bottom_eV": {"300 K": [-0.1, -0.04, 0.03, 0.18], "600 K": [-0.27, -0.15, -0.02, 0.16], "900 K": [-0.46, -0.28, -0.09, 0.14]}, "conductivity_mass_in_electron_masses": {"300 K": [1.5, 1.5, 1.5, 2.2], "600 K": [1.8, 1.8, 1.9, 2.6], "900 K": [2.3, 2.3, 2.4, 3.1]}, "seebeck_mass_in_electron_masses": {"300 K": [1.6, 1.6, 1.6, 1.6], "600 K": [1.6, 1.6, 1.6, 1.4], "900 K": [1.5, 1.5, 1.5, 1.2]}, "highest_power_factor_over_relaxation_time_1e10_W_per_m_K2_s": {"300 K": 5.5, "600 K": 11, "900 K": 13}, "doping_at_that_power_factor_per_cm3": {"300 K": 2e+20, "600 K": 3e+20, "900 K": 4e+20}, "seebeck_coefficient_at_that_power_factor_microvolt_per_K": {"300 K": -139, "600 K": -168, "900 K": -185}, "gap_of_these_bands_eV": 2.94}, "structure": {"cell": {"a": 5.914, "b": 7.44, "c": 8.014, "alpha": 87.75, "beta": 84.53, "gamma": 80.66}, "sites": [["Ag", "2i", 0.1743, 0.1005, 0.3969], ["C", "2i", 0.0232, 0.4583, 0.9171], ["C", "2i", 0.0976, 0.6197, 0.3455], ["C", "2i", 0.1453, 0.5285, 0.1959], ["C", "2i", 0.2389, 0.3605, 0.8654], ["C", "2i", 0.2744, 0.2762, 0.7126], ["C", "2i", 0.2606, 0.9132, 0.0288], ["C", "2i", 0.3188, 0.8368, 0.7489], ["N", "2i", 0.108, 0.282, 0.609], ["N", "2i", 0.222, 0.9946, 0.153], ["N", "2i", 0.3358, 0.849, 0.6017], ["N", "2i", 0.3098, 0.8015, 0.9075], ["H", "2i", 0.2281, 0.6172, 0.4321], ["H", "2i", 0.3161, 0.4525, 0.1681], ["H", "2i", 0.3797, 0.3458, 0.944], ["H", "2i", 0.4401, 0.199, 0.6706]], "relaxed_in": "r²SCAN+rVV10", "starting_structure": "a measured one from the Crystallography Open Database"}, "ground_state": {"method": "r²SCAN+rVV10", "program": "dft", "energy_above_hull_meV_per_atom": 308, "magnetic_order": "none"}, "notes_on_the_results": {"notes": ["The bands are r²SCAN's, corrected by a fit to HSE06's own levels at 37 k-points. Near the edges the fit misses a point that is left out of it by about 6 meV, on average.", "The bands have a gap of 2.94 eV, against a gap of 1.91 eV in r²SCAN with spin–orbit coupling.", "Within 0.3 eV of their bottom, the conduction bands have minima at the zone-boundary point k = (0.5, 0.5, 0) (one valley). Here k is in the reciprocal axes of the conventional cell. Valleys with a barrier of under 15 meV between them count as one.", "The remaining notes are on the crystal's structure and ground state.", "Its volume ends 8% smaller than in the measured structure from which it began. The calculation leaves out thermal and zero-point expansion."]}, "run_times": {"this_property": ["r²SCAN single point, 2 runs (32 atoms): 6 s (36 k-points) and 11 s (120 k-points) on 16 vCPUs (AMD EPYC).", "r²SCAN single point with band energies, 2 runs (32 atoms, 36 k-points): 14 s (bands at 59 k-points) and 18 s (bands at 112 k-points) on 16 vCPUs (AMD EPYC).", "r²SCAN+SOC single point with band energies, 5 runs (32 atoms, 36 k-points): from 22 s (bands at 7 k-points) to 55 s (bands at 105 k-points) on 16 vCPUs (AMD EPYC), summing to 3.2 min.", "Gaussian-process model of a hybrid's correction to the bands, 3 runs: 1 to 2 s each on 4 vCPUs (Intel Xeon), summing to 5 s.", "HSE06+SOC single point with band energies, 2 runs (32 atoms, 12 k-points, light settings): 2.0 min (bands at 12 k-points) and 2.4 min (bands at 18 k-points) on 16 vCPUs (AMD EPYC).", "BoltzTraP2, band interpolation and Boltzmann transport (32 atoms, 6 bands, 251 irreducible k-points): 4 s on 4 vCPUs (Intel Xeon).", "BoltzTraP2, band interpolation and search for valleys (32 atoms, 6 bands, 251 irreducible k-points): 2 s on 4 vCPUs (Intel Xeon).", "Together these used 2.2 vCPU-hours."]}}